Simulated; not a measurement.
{"formula": "K2AgZnBr5", "space_group": "Cmc2_1", "property": "band gap", "method": {"name": "HSE06, without phonons or spin–orbit coupling, but for the values that name the coupling", "program": "dft", "known_error": "In our tests on 80 compounds of Cu or Ag, HSE06 missed the measured gap by 0.35 eV on average, and was usually too narrow."}, "structure": {"cell": {"a": 4.133, "b": 19.179, "c": 13.191}, "sites": [["K", "4a", 0, 0.1272, 0], ["K", "4a", 0, 0.1297, 0.3685], ["Ag", "4a", 0, 0.2257, 0.7145], ["Zn", "4a", 0, 0.4329, 0.1133], ["Br", "4a", 0, 0.0433, 0.7103], ["Br", "4a", 0, 0.2992, 0.3479], ["Br", "4a", 0, 0.3124, 0.0596], ["Br", "4a", 0, 0.3644, 0.6847], ["Br", "4a", 0, 0.4951, 0.9559]], "relaxed_in": "r²SCAN+rVV10", "starting_structure": "a calculated one from the Alexandria database"}, "values": {"band_gap_eV": 3.39, "gap_type": "direct", "valence_top_at": "Γ", "conduction_bottom_at": "Γ", "least_direct_gap_eV": 3.39, "band_gap_with_spin_orbit_eV": 3.37}, "ground_state": {"method": "r²SCAN+rVV10", "program": "dft", "energy_above_hull_meV_per_atom": 24, "band_gap_eV": 2.51, "magnetic_order": "none"}, "notes_on_the_results": {"notes": ["The gap with spin–orbit coupling is HSE06's, less the 0.02 eV that the coupling takes from the gap in r²SCAN on this structure."]}, "run_times": {"this_property": ["HSE06 single point with band energies (18 atoms, 20 k-points, bands at 4 k-points): 51 s on 16 vCPUs (Intel Xeon).", "r²SCAN single point, 2 runs (18 atoms): 19 s (20 k-points) and 51 s (80 k-points) on 4 vCPUs (Intel Xeon).", "r²SCAN single point with band energies (18 atoms, 20 k-points, bands at 48 k-points): 27 s on 16 vCPUs (Intel Xeon).", "r²SCAN single point with band energies (18 atoms, 20 k-points, bands at 5 k-points): 22 s on 4 vCPUs (Intel Xeon).", "r²SCAN+SOC single point with band energies (18 atoms, 20 k-points, with a search for the band edges over many further k-points): 3.3 min on 16 vCPUs (Intel Xeon).", "Together these used 80 vCPU-minutes.", "Of these, the runs added for a study of the band edges with spin–orbit coupling (methods run: r²SCAN, r²SCAN+SOC) used 66 vCPU-minutes.", "A calculation may also rest on runs that weren't added for it."]}}